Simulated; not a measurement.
{"formula": "HgPbP14", "space_group": "Pnma", "property": "refractive index and optical absorption", "method": {"name": "r²SCAN by independent particles, moved to HSE06's gap, without excitons, local fields, phonons or spin–orbit coupling", "program": "dft", "known_error": "In our tests on 54 crystals with direct gaps over 1.2 eV, it missed the refractive index measured below the gap by 3% on average, while Abbe numbers were about a quarter too high, and absorption near the edge was often only half the measured."}, "notes": ["If p, d or f levels of Hg and Pb form a band edge, spin–orbit coupling mixes them, which can brighten a weak or forbidden transition, though not one that parity forbids.", "The onsets share the error of HSE06's gap. In our tests on 150 semiconductors to which it gave 1 to 4 eV, HSE06 missed the measured gap by 0.3 eV on average, and was up to about 1 eV too narrow in ionic ones.", "Coordinates of k are in the reciprocal axes of the conventional cell."], "caution": "Some of these results are doubtful; see the notes after them.", "values": {"refractive_index_at_long_wavelengths": 3.13, "electronic_permittivity": 9.8, "refractive_index_at_589_nm": 3.66, "refractive_index_at_589_nm_by_polarisation": {"along a": 3.46, "along b": 3.81, "along c": 3.68}, "birefringence_at_long_wavelengths": 0.265, "birefringence_at_589_nm": 0.354, "abbe_number": null, "onset_of_direct_absorption_at_1_per_μm_eV": 2.24, "onset_above_band_gap_eV": 0.2, "onset_of_direct_absorption_at_10_per_μm_eV": 2.55, "direct_absorption_at_589_nm_per_μm": 0.17, "efficiency_of_an_ideal_solar_cell_0.5_μm_thick_by_direct_absorption_percent": 16.6}, "structure": {"cell": {"a": 13.229, "b": 9.874, "c": 11.041}, "sites": [["Hg", "4c", 0.1851, 0.25, -0.0004], ["Pb", "4c", 0.3256, 0.25, 0.5917], ["P", "4c", 0.0279, 0.25, 0.8395], ["P", "4c", 0.0887, 0.25, 0.3936], ["P", "4c", 0.3276, 0.25, 0.8464], ["P", "4c", 0.4502, 0.25, 0.2233], ["P", "8d", 0.0249, 0.5766, 0.8472], ["P", "8d", 0.0799, 0.5784, 0.4107], ["P", "8d", 0.0598, 0.0831, 0.7128], ["P", "8d", 0.1387, 0.0484, 0.1357], ["P", "8d", 0.1788, 0.0771, 0.326]], "relaxed_in": "r²SCAN", "starting_structure": "a measured one from the Crystallography Open Database"}, "ground_state": {"method": "r²SCAN", "program": "dft", "energy_above_hull_meV_per_atom": 0, "magnetic_order": "none"}, "notes_on_the_results": {"notes": ["Every transition is moved up by 0.45 eV, which makes the least direct gap 2.10 eV, as in HSE06. The band gap in HSE06 is 2.04 eV, and without phonons nothing is absorbed between the two. The calculated cell is nearly 3 copies of a smaller one, whose bands it folds together, so the least direct gap here may be an indirect gap of that smaller cell.", "The transition across r²SCAN's least direct gap, at a point near k = (0, 0, 0.12) in this cell's folded zone, is weak: its Kane energy 2|p|²/m is 0.08 eV, as a mean over polarisations (0.00 along a, 0.00 along b and 0.24 along c). The first transition at that point whose mean Kane energy is 1 eV or more lies 0.69 eV higher.", "The polarisations' onsets lie close together: their spread, from where one reaches 1 per μm to where all do, is 0.02 eV.", "Up to 9 eV, the mean ε₂, smoothed by 0.1 eV, has a peak of 15 at 5.6 eV.", "Light of 589 nm lies above the direct gap, so the index there is the real part of a complex one, which we haven't tested and which can change fast with the wavelength. The mean index rises by 0.7337 from 656 to 486 nm, for an Abbe number of 3.6, which doesn't count, since the crystal absorbs at or near those wavelengths.", "Sunlight (AM1.5G) offers 13.7 mA/cm² above the band gap of 2.04 eV, of which a film 500 nm thick on a mirror, with no reflection at its front, absorbs 10.4 by direct transitions. With only the radiative loss of a perfect absorber with that gap, a film's efficiency would be 16.6%.", "Spin–orbit coupling, which is left out, narrows the band gap by 0.05 eV, and may move the onsets by as much.", "The remaining notes are on the crystal's structure and ground state.", "The crystal's relaxation moved far from the starting structure.", "Its volume ends 6% larger than in the measured structure from which it began, which is beyond the usual error.", "Spin–orbit coupling narrows the gap in r²SCAN little, if at all. In our tests on such compounds of Pb, Bi or Po, that gap was typically 20 to 30% narrower than HSE06's, which may itself be too wide."]}, "run_times": {"this_property": ["HSE06 single point with band energies (64 atoms, 4 k-points, bands at 8 k-points): 77 s on 32 vCPUs (AMD EPYC).", "r²SCAN single point with independent-particle optics (64 atoms, 3×3×3 k-mesh, 475 bands, k·p interpolation between the k-points): 2.0 min on 16 vCPUs (AMD EPYC).", "r²SCAN single point with independent-particle optics (64 atoms, 3×3×3 k-mesh, 1 k-point for the optics, 105 empty bands): 55 s on 16 vCPUs (AMD EPYC).", "Together these used 88 vCPU-minutes."]}}